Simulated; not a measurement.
{"formula": "HoAu2", "space_group": "I4/mmm", "property": "electron–phonon coupling and superconductivity", "method": {"name": "Harmonic phonons and their coupling to the electrons by linear response in r²SCAN, without spin–orbit coupling, and then the isotropic Eliashberg equations, with an assumed μ* of 0.13, the conventional value (arXiv:cond-mat/9604124), which we take at the phonons' root mean square energy", "program": "our DFT code", "known_error": "In our tests on 39 superconductors it gave 0.3 to 5.5 times the measured transition temperature, and typically 1.3 times, on 20 its λ was typically 1.5 times the value inferred from experiment, and a few metals that hardly superconduct, or don't, got transitions of up to 12 K, but no crystal in those tests has 4f moments."}, "notes": ["The mesh of phonons stands for a supercell 11 Å wide. The electrons' smearing of 0.4 eV, with which the phonons were calculated, can hide a weak charge-density wave. For the sums over the Fermi surface, the phonons and their coupling were interpolated onto a much denser mesh.", "The 4f moments of Ho, which would break the pairs and could remove any transition, are left out. Spin–orbit coupling is left out, which may matter with Au.", "A transition temperature of zero means that none was found down to 0.1 K.", "The remaining notes are on the crystal's structure and ground state.", "Ho is calculated as trivalent, with its 4f electrons held in the core, so their moment and levels are left out. Its PAW file is pslibrary's, regenerated with an added f projector that was set by agreement with VASP.", "The ground state's values with spin–orbit coupling are our DFT code's without it, plus the changes that VASP finds in r²SCAN, since our DFT code can't add it with our PAW files that hold 4f electrons in the core."], "caution": "Some of these results are doubtful; see the notes after them.", "structure": {"cell": {"a": 3.701, "c": 8.955}, "sites": [["Ho", "2a", 0, 0, 0], ["Au", "4e", 0, 0, 0.3352]], "relaxed_in": "r²SCAN", "starting_structure": "a measured one from the Crystallography Open Database"}, "values": {"electron_phonon_coupling_lambda": 0.22, "lambda_by_the_element_that_moves": {"Ho": 0.06, "Au": 0.15}, "three_lowest_branches_share_of_lambda_percent": 44, "most_strongly_coupled_share_of_the_zone_that_gives_half_of_lambda_percent": 43, "superconducting_temperature_without_4f_moments_K": 0.0, "superconducting_temperature_at_other_mu_star_without_4f_moments_K": {"0.10": 0, "0.16": 0}, "superconducting_temperature_anisotropic_without_4f_moments_K": 0.0, "sommerfeld_coefficient_with_phonon_enhancement_mJ_per_K2_per_mol_of_formula_units": 2.8, "states_of_both_spins_at_fermi_level_per_eV_per_atom": 0.33, "plasma_energy_eV": 5.1, "root_mean_square_fermi_speed_1e6_m_per_s": 0.79, "coupling_weighted_logarithmic_mean_phonon_energy_meV": 9.0, "coupling_weighted_root_mean_square_phonon_energy_meV": 11, "lambda_times_mean_square_phonon_energy_meV2": 25, "phonon_energy_below_which_half_of_lambda_lies_meV": 8.7, "highest_phonon_energy_meV": 18}, "ground_state": {"method": "r²SCAN", "program": "our DFT code", "energy_above_hull_meV_per_atom": 0, "magnetic_order_without_4f_moments": "none"}, "notes_on_the_results": {"notes": ["With an eighth of the points on the mesh for the Fermi surface, λ comes out within 1%. The full mesh's density of states is within 3% of the converged one. The phonons' own mesh wasn't refined. The phonons were calculated directly at none of the wavevectors that would double the primitive cell, so an instability there could be missed."]}, "run_times": {"this_property": ["Our DFT code, r²SCAN single point (3 atoms, 147 k-points): 4 s on 4 vCPUs (AMD EPYC).", "Our DFT code, r²SCAN relaxation (3 atoms, 600 k-points, 3 steps): 13 s on 4 vCPUs (Intel Xeon).", "Our DFT code, r²SCAN relaxation (3 atoms, 3,888 k-points, 3 steps): 8 s on 16 vCPUs (AMD EPYC).", "Our DFT code, r²SCAN DFPT electron–phonon coupling with its ground state, Boltzmann resistivity and Eliashberg equations (3 atoms, 9×9×9 k-mesh, 3×3×3 q-mesh, 22×22×22 fine k- and q-mesh): 7.4 min on 16 vCPUs (AMD EPYC).", "Together these used 2.0 vCPU-hours."]}}